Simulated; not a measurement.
{"formula": "MoSeS", "space_group": "P6_3mc", "property": "surface energy and band edges", "of": {"face": "(0 0 0 1)", "terminations": ["Se, with Mo at 1.69 Å beneath it as cut", "S, with Mo at 1.52 Å beneath it as cut"]}, "method": {"name": "r²SCAN+rVV10 on a slab", "program": "dft"}, "notes": ["The cut breaks no bond between nearest neighbours.", "The slab's two sides differ, so its energy and stress are their means, and any pair of numbers is in the order of the terminations.", "The slab is bare and stoichiometric. A learned potential (PET-OMat) chose its cut."], "caution": "Some of these results are doubtful; see the notes after them.", "values": {"mean_surface_energy_J_per_m2": null, "ionisation_energy_eV": null, "electron_affinity_eV": null}, "structure": {"cell": {"a": 3.238, "c": 12.733}, "sites": [["Mo", "2b", "1/3", "2/3", 0], ["Se", "2b", "1/3", "2/3", 0.367], ["S", "2b", "1/3", "2/3", 0.6195]], "relaxed_in": "r²SCAN+rVV10", "starting_structure": "a calculated one from the Open Quantum Materials Database", "slab": {"atoms": 12, "thickness_A": 25.5, "surface_cell": {"a": 3.24, "b": 3.24, "gamma": 120.0}}}, "ground_state": {"method": "r²SCAN+rVV10", "program": "dft", "energy_above_hull_meV_per_atom": 6, "magnetic_order": "none"}, "notes_on_the_results": {"notes": ["As cut, the slab seems to have an electric field inside, from a polar cut or from charge that passes between its sides, and it wasn't relaxed. Another termination of this face needn't have one. Such a field tilts a slab's levels, and makes its energy depend on its thickness. So its figures are unreliable, and none is given as a value.", "The remaining notes are on the crystal's structure and ground state.", "At its size, the gap in r²SCAN+rVV10 is typically 20 to 40% too narrow, by our tests, and can be under half the real one."], "on_the_method": {"known_error": "None applies, since it gives no value."}}, "run_times": {"this_property": ["The learned potential PET-OMat, first guess at the structure, which DFT may not use (6 atoms): 9 s on 4 vCPUs (Intel Xeon).", "The learned potential PET-OMat, screening and relaxations of candidate slabs (at most 128 atoms, 14 faces): 2.7 min on 16 vCPUs (Intel Xeon).", "r²SCAN+rVV10 single point, 3 runs: from 6 s (6 atoms, 243 k-points) to 17 s (6 atoms, 1,734 k-points) on 4 vCPUs (AMD EPYC), summing to 39 s.", "r²SCAN+rVV10 single point (12 atoms, 289 k-points, cell with vacuum): 12 s on 16 vCPUs (AMD EPYC).", "r²SCAN+rVV10 single point with band energies (6 atoms, 243 k-points, bands at 1 k-point): 7 s on 4 vCPUs (AMD EPYC).", "HSE06 single point with band energies (6 atoms, 243 k-points, bands at 1 k-point): 20 s on 16 vCPUs (AMD EPYC).", "HSE06 single point (6 atoms, 243 k-points): 22 s on 16 vCPUs (AMD EPYC).", "Together these used 62 vCPU-minutes."]}}